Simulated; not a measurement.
{"formula": "YZrCu6", "space_group": "Pmm2", "property": "relaxed structure and formation energy", "method": {"name": "r²SCAN", "program": "dft", "known_error": "On alloys and other crystals with few anions or none in our tests, it missed measured formation enthalpies by 0.05 eV per atom and volumes by 1.5% on average. Its competing phases and elements may have used any of our builds. Put on one zero, their energies agreed within 0.13 meV per atom in nine of ten, but about one magnetic run in fifty ended in another state."}, "notes": ["A learned potential took the relaxation's first steps, and DFT finished it. No distortion of lower symmetry was looked for, except any that an order of spins or orbitals brings, so the crystal may be unstable against one.", "The hull is built from a list of measured and predicted phases of these elements, in the same method. Most of those were relaxed by a learned potential and then loosely by DFT, which in a few left the potential's cell as it was.", "In our tests the cohesive energies of 22 transition metals missed by 0.4 eV per atom on average, and a compound carries its elements' errors in proportion.", "The states at the Fermi level are averaged over about 0.1 eV.", "A label such as Cu1 counts that element's sites, in the structure's order.", "The formation energy is relative to hcp Y (ferromagnetic in r²SCAN, unlike the real metal; the moments lower that metal by about 40 meV per Y atom), ω-Zr (lower in r²SCAN than its usual form) and fcc Cu.", "Our list of phases has no other structure of this formula, so none was compared."], "values": {"formation_energy_eV_per_atom": -0.13, "energy_above_hull_meV_per_atom": 70, "cohesive_energy_eV_per_atom": 4.28, "band_gap_eV": 0.0, "states_at_fermi_level_per_eV_per_atom": 0.63, "unenhanced_sommerfeld_coefficient_mJ_per_K2_per_mol_of_atoms": 1.48, "density_g_per_cm3": 7.66, "volume_Å3_per_atom": 15.21, "magnetic_order": "none", "dimensions_of_bonding": 3, "is_polar": true, "nearest_neighbours_Å": {"Cu–Cu": 2.46, "Zr–Cu": 2.7, "Y–Cu": 2.85}, "neighbours": {"Y": "12 Cu at 2.85 to 2.96 Å [distorted anticuboctahedron]", "Zr": "12 Cu at 2.70 to 2.98 Å [anticuboctahedron]", "Cu1": "8 Cu (2 at 2.57, 4 at 2.60 and 2 at 2.98 Å), 2 Zr at 2.73 Å and 2 Y at 2.93 Å [anticuboctahedron]", "Cu2": "6 Cu (2 at 2.46 and 4 at 2.69 Å), 2 Y at 2.96 Å and 2 Zr at 2.98 Å", "Cu3": "8 Cu at 2.57 to 3.11 Å, 2 Zr at 2.74 Å and 2 Y at 2.85 and 2.88 Å [anticuboctahedron]", "Cu4": "6 Cu at 2.46 to 2.60 Å, 2 Zr at 2.70 and 2.72 Å and 2 Y at 2.91 Å"}, "shortest_distances_of_other_pairs_Å": {"Y–Zr": 3.9}, "lowest_mixture_of_other_formulas": [{"formula": "Zr14Cu51", "space_group": "P-6", "share_of_atoms": 0.58, "formation_energy_eV_per_atom": -0.176, "structure_is_from": "the Materials Project"}, {"formula": "YCu2", "space_group": "Imma", "share_of_atoms": 0.33, "formation_energy_eV_per_atom": -0.244, "structure_is_from": "the Materials Project"}, {"formula": "YCu5", "space_group": "P6/mmm", "share_of_atoms": 0.089, "formation_energy_eV_per_atom": -0.194, "structure_is_from": "the Materials Project"}], "energy_above_that_mixture_meV_per_atom": 70}, "structure": {"cell": {"a": 4.318, "b": 5.845, "c": 4.82}, "sites": [["Y", "1a", 0, 0, 0], ["Zr", "1d", 0.5, 0.5, 0.2935], ["Cu", "1b", 0, 0.5, 0.946], ["Cu", "1c", 0.5, 0, 0.419], ["Cu", "2g", 0, 0.2658, 0.4957], ["Cu", "2h", 0.5, 0.2869, 0.7914]], "relaxed_in": "r²SCAN", "before_relaxation": {"source": "a calculated one from the Open Quantum Materials Database", "space_group": "Pmm2", "cell": {"a": 4.453, "b": 5.819, "c": 4.744}, "sites": [["Y", "1a", 0, 0, 0], ["Zr", "1d", 0.5, 0.5, 0.3056], ["Cu", "1b", 0, 0.5, 0.9657], ["Cu", "1c", 0.5, 0, 0.3935], ["Cu", "2g", 0, 0.2733, 0.4973], ["Cu", "2h", 0.5, 0.2732, 0.8057]]}}, "notes_on_the_results": {"notes": ["No lower state came from starting with parallel or opposed spins."]}, "run_times": {"relaxation_and_ground_state": ["The learned potential PET-MAD, first guess at the structure, which DFT may not use (8 atoms): 11 s on 4 vCPUs (AMD EPYC).", "r²SCAN single point, 9 runs: from 15 s (8 atoms, 240 k-points, light settings) to 66 s (16 atoms, 120 k-points, spin-polarised, light settings) on 4 vCPUs (AMD EPYC), summing to 4.1 min.", "r²SCAN single point, 3 runs (16 atoms, spin-polarised, light settings): from 17 s to 20 s (both of those: 128 k-points) on 16 vCPUs (AMD EPYC), summing to 55 s.", "r²SCAN relaxation (8 atoms, 336 k-points, 7 steps): 18 s on 16 vCPUs (AMD EPYC).", "r²SCAN single point with band energies (8 atoms, 360 k-points, bands at 315 k-points): 19 s on 16 vCPUs (AMD EPYC).", "Together these used 42 vCPU-minutes."]}}